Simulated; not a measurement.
{"formula": "BaSi2P2", "space_group": "P4_2mc", "property": "point defect", "of": {"defect": "S on P's site"}, "method": {"name": "r²SCAN supercell at one k-point, searched from several starting structures in PBEsol, corrected for its size, and set against HSE06's band edges", "program": "VASP 6.6.1, with our DFT code for the band edges and the permittivity, and pydefect 0.10.1 for the correction"}, "notes": ["Charges from +1 to −1 were calculated, in a supercell of 60 atoms whose images lie 10.6 Å apart. There, at one mean-value k-point, away from Γ, VASP relaxed twelve defect structures with PBEsol, and then, with r²SCAN, the best at each charge that the defect held. A relaxation stops, often at its first step in the second functional, once it is predicted to gain under 4 meV more in the first or 8 meV in the second, and that gain is counted. One that runs out of steps may have up to 50 meV left. The size correction (after Kumagai and Oba) uses a static permittivity of 14.7 to 16.7 by axis.", "Only the nearest neighbours are listed, so longer bonds may be left out."], "caution": "Some of these results are doubtful; see the notes after them.", "structure": {"cell": {"a": 7.509, "c": 8.347}, "sites": [["Ba", "2a", 0, 0, 0], ["Ba", "2c", 0, 0.5, 0.0302], ["Si", "4e", 0.1671, 0.5, 0.6136], ["Si", "4e", 0.3347, 0.5, 0.3704], ["P", "8f", 0.2382, 0.257, 0.7578]], "relaxed_in": "r²SCAN", "starting_structure": "a guess, made by putting other elements into another crystal's structure, and relaxing or resizing it with learned potentials"}, "values": {"host_band_gap_eV": 1.34, "stable_charges": [1], "further_charges_may_be_stable": true, "transition_levels": [], "formation_energy_with_fermi_level_at_valence_band_top_eV": {"+1": 0.46}, "formation_energy_with_fermi_level_in_mid_gap_eV": 1.13, "growth_for_these_energies": {"favours_the_defect": "most", "chemical_potentials_from_elements_at_0_K_eV": {"S": -2.09, "P": -0.39}, "in_equilibrium_with": ["elemental Si", "solid BaS from the Materials Project", "solid BaSi₇P₁₀ from OQMD"]}}, "ground_state": {"method": "r²SCAN", "program": "our DFT code", "energy_above_hull_meV_per_atom": 0, "magnetic_order": "none"}, "notes_on_the_results": {"notes": ["Aligned by the mean electrostatic potential, HSE06's valence-band top lies 0.26 eV below r²SCAN's, and its conduction-band bottom 0.20 eV above r²SCAN's, whose gap is 0.87 eV with the supercell's settings. Unless it is said below, a deep level stays put while those edges move, so its depth changes by that edge's shift.", "At a charge of +1, it has 2 Si at 2.25 Å, where P had 2 Si at 2.25 Å. At a charge of −1, it has 1 Si at 2.16 Å, where P had 2 Si at 2.25 Å (of which 1 Si is now 3.47 Å away), and lies 0.3 Å off the site, and one Si atom has moved 0.9 Å away from the defect's site.", "The energy at a charge of −1 turns on whether one of its orbitals shifts with a band edge from r²SCAN to HSE06, so neither that nor its levels are settled. Whether a charge more negative than +1 is stable isn't known, since that turns on an energy that this method can't give.", "These numbers aren't settled, and are only for information. With the Fermi level at the valence-band top, the formation energy came out at 2.95 eV at a charge of −1. Counted from the valence-band top, the runs put the level (+1/−1) at 1.25 eV.", "The remaining notes are on the crystal's structure and ground state.", "At its size, the gap in r²SCAN is typically 20 to 40% too narrow, by our tests, and can be under half the real one."], "on_the_method": {"known_error": "Twenty donors' levels were 0.15 eV from measured ones on average, but the seven deeper than 0.1 eV were 0.4 off and the worst 1.4; formation energies were 0.5 eV off for Schottky and Frenkel pairs, nearly all in halides, and a like calculation of neutral oxygen vacancies was 0.8 eV off."}}, "run_times": {"this_property": ["Our DFT code, r²SCAN single point (20 atoms, 3×3×3 k-mesh): 17 s on 4 vCPUs (Intel Xeon).", "Our DFT code, HSE06 single point with band energies (20 atoms, 32 k-points, bands at 2 k-points): 4.5 min on 16 vCPUs (Intel Xeon).", "Our DFT code, r²SCAN single point with band energies (20 atoms, 54 k-points, bands at 4 k-points): 25 s on 4 vCPUs (Intel Xeon).", "Our DFT code, r²SCAN DFPT Γ-point phonons, permittivity and Born charges with their ground state (20 atoms, 48 k-points, further k-points of its own for the field's response): 1.7 min on 16 vCPUs (AMD EPYC).", "pydefect, finite-size charge corrections, 15 runs: 2 to 3 s each on 4 vCPUs, summing to 35 s.", "Its runs, timed or not, include those on the perfect crystal, and any on an element, but not those behind its hull of competing phases."]}}